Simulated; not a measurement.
{"formula": "K2ThW3O12", "space_group": "R-3m", "property": "refractive index and optical absorption", "method": {"name": "r²SCAN by independent particles, moved to HSE06's gap, without excitons, local fields, phonons or spin–orbit coupling", "program": "dft", "known_error": "In our tests on 54 crystals with direct gaps over 1.2 eV, it missed the refractive index measured below the gap by 3% on average, while Abbe numbers were about a quarter too high, and absorption near the edge was often only half the measured."}, "notes": ["If p, d or f levels of W form a band edge, spin–orbit coupling mixes them, which can brighten a weak or forbidden transition, though not one that parity forbids.", "The onsets share the error of HSE06's gap. In our tests on 25 oxides of early transition metals to which it gave 2 to 4 eV, HSE06 missed the measured gap, mostly an edge of absorption, by 0.4 eV on average, and was usually too wide.", "Coordinates of k are in the reciprocal axes of the conventional cell.", "The remaining notes are on the crystal's structure and ground state.", "The gap in r²SCAN is typically 20 to 30% too narrow, by our tests.", "With spin–orbit coupling a gap in r²SCAN is usually too narrow, so it needn't be nearer the real one than the gap without."], "caution": "Some of these results are doubtful; see the notes after them.", "values": {"refractive_index_at_long_wavelengths": 2.07, "electronic_permittivity": 4.27, "refractive_index_at_589_nm": 2.15, "refractive_index_at_589_nm_by_polarisation": {"across c": 2.14, "along c": 2.18}, "birefringence_at_long_wavelengths": 0.037, "birefringence_at_589_nm": 0.035, "abbe_number": 17, "onset_of_direct_absorption_at_1_per_μm_eV": 4.09, "onset_above_band_gap_eV": 0.4, "onset_of_direct_absorption_at_10_per_μm_eV": 4.6, "direct_absorption_at_589_nm_per_μm": 0, "efficiency_of_an_ideal_solar_cell_0.5_μm_thick_by_direct_absorption_percent": 0.0}, "structure": {"cell": {"a": 7.412, "c": 18.886}, "sites": [["K", "6c", 0, 0, 0.3428], ["Th", "3a", 0, 0, 0], ["W", "9d", 0.5, 0, 0.5], ["O", "18h", 0.1199, 0.8801, 0.175], ["O", "18h", 0.1502, 0.8498, 0.9328]], "relaxed_in": "r²SCAN", "starting_structure": "a guess, made by putting other elements into a known structure and scaling its cell"}, "ground_state": {"method": "r²SCAN", "program": "dft", "energy_above_hull_meV_per_atom": 93, "magnetic_order": "none"}, "notes_on_the_results": {"notes": ["Every transition is moved up by 0.97 eV, which makes the least direct gap 3.72 eV, as in HSE06. The band gap in HSE06 is 3.70 eV, and without phonons nothing is absorbed between the two.", "The transition across r²SCAN's least direct gap, at the zone-boundary point k = (0, 0, 1.5), is forbidden or nearly so: its Kane energy 2|p|²/m is under 0.01 eV. The first transition at that point whose mean Kane energy is 1 eV or more lies 0.94 eV higher.", "Direct absorption that is under 1 per μm, but can still matter in a thick piece, begins at the least direct gap of 3.72 eV.", "The polarisations' onsets lie close together: their spread, from where one reaches 1 per μm to where all do, is 0.04 eV.", "Up to 11 eV, the mean ε₂, smoothed by 0.1 eV, has peaks of 12 at 5.3 eV and 2.6 at 9.7 eV.", "Spin–orbit coupling, which is left out, narrows the least direct gap by 0.38 eV, and may move the onsets by as much."]}, "run_times": {"this_property": ["HSE06 single point with band energies (18 atoms, 3×3×3 k-mesh, bands at 4 k-points): 39 s on 16 vCPUs (Intel Xeon).", "r²SCAN single point with independent-particle optics (18 atoms, 4×4×4 k-mesh, 160 bands, k·p interpolation between the k-points): 75 s on 4 vCPUs (Intel Xeon).", "r²SCAN single point with independent-particle optics (18 atoms, 4×4×4 k-mesh, 1 k-point for the optics, 58 empty bands): 45 s on 4 vCPUs (Intel Xeon).", "Together these used 18 vCPU-minutes."]}}